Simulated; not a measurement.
{"formula": "ZnPtF6", "space_group": "P-31c", "property": "band gap under pressure", "method": {"name": "r²SCAN, from cells of slightly less and more volume with the shape and atoms relaxed, at 0 K", "program": "dft", "known_error": "In our tests of r²SCAN on nine mostly stiff crystals without moments, the gap's dE/d ln V was on average 1.0 eV from the measured one and its dE/dP 7 meV per GPa, though a soft crystal's error per GPa can be many times that."}, "notes": ["The slopes leave out spin–orbit coupling, which can change them.", "The remaining notes are on the crystal's structure and ground state.", "In our tests on compounds of Rh, Ir, Pd, Pt or Au with oxygen or a halogen, the gap in r²SCAN was typically 30 to 50% narrower than HSE06's, which may itself be too wide.", "With spin–orbit coupling a gap in r²SCAN is usually too narrow, so it needn't be nearer the real one than the gap without."], "caution": "Some of these results are doubtful; see the notes after them.", "structure": {"cell": {"a": 4.908, "c": 9.3}, "sites": [["Zn", "2c", "1/3", "2/3", 0.25], ["Pt", "2b", 0, 0, 0], ["F", "12i", 0.0086, 0.3262, 0.1223]], "relaxed_in": "r²SCAN", "starting_structure": "a calculated one from the Alexandria database"}, "values": {"gap_slope_with_pressure_meV_per_GPa": null, "gap_slope_with_log_volume_eV": null, "least_direct_gap_slope_with_log_volume_eV": -2.32, "hydrostatic_bulk_modulus_GPa": 51.0}, "ground_state": {"method": "r²SCAN", "program": "dft", "energy_above_hull_meV_per_atom": 5, "band_gap_eV": 2.68, "band_gap_with_spin_orbit_eV": 2.47, "magnetic_order": "none"}, "notes_on_the_results": {"notes": ["With 2% less and more volume (steps of 0.02 in ln V), and the shape and atoms relaxed, the pressure changes by +1.09 and −0.95 GPa, which is a bulk modulus of 51.0 GPa. Each 1% of volume changes a by 0.44% and c by 0.11%.", "The r²SCAN gap changes by +36 meV when squeezed and by −45 meV when stretched. Those make no single slope, as the top of the valence bands moves to another k-point when squeezed. The squeezed side alone gives a dE/d ln V of −1.81 eV and the stretched side −2.23, and neither counts as a result.", "The least direct gap changes by +46 meV when squeezed and by −47 meV when stretched, so its dE/d ln V is −2.32 eV and its dE/dP is 45.4 meV per GPa.", "The remaining notes are on the crystal's structure and ground state.", "The crystal lies 5 meV per atom above another structure of this formula, a measured one (COD 1536605) in space group R-3."]}, "run_times": {"this_property": ["r²SCAN relaxation in a fixed cell, 5 runs (16 atoms, 256 k-points): from 8 s (1 step) to 13 s (4 steps) on 16 vCPUs (AMD EPYC), summing to 51 s.", "r²SCAN single point with band energies, 3 runs (16 atoms, 75 k-points): from 11 s (bands at 25 k-points) to 11 s (bands at 26 k-points) on 4 vCPUs (AMD EPYC), summing to 33 s.", "Together these used 16 vCPU-minutes."]}}